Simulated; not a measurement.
{"formula": "K2Pa2NpSe6", "space_group": "C2/m", "property": "effective masses", "method": {"name": "r²SCAN+rVV10 without spin–orbit coupling or phonons, as the bare bands' conductivity masses, averaged over each edge's carriers at 300 K", "program": "The DFT code and BoltzTraP2 26.3.1"}, "notes": ["A carrier's mass is the harmonic mean over directions.", "The distance to the next band is the least at one k-point, among the states within 0.1 eV of the edge.", "The moments are held in their order, which a real crystal may have lost at 300 K. Another order, even of nearly the same energy, can halve or double a heavy mass.", "Values are capped at 50 mₑ. A heavier mass is only rough, and the interpolation's noise can make it far too light.", "In reality an actinide's 5f bands are much changed by spin–orbit coupling and by correlation, which are left out, so the figures for any edge that is made of them are only a rough guide.", "The remaining notes are on the crystal's structure and ground state.", "Few compounds of Pa have been made, so a missing competing phase is likelier than usual.", "A partly filled 5f shell has several states in r²SCAN, and a calculation can end in one that is up to 0.1 eV per atom above the lowest, with another gap and another ranking of the magnetic orders.", "The ground state's moments on protactinium and neptunium are the spins alone, without the orbital moments that spin–orbit coupling brings. The real moments on protactinium and neptunium, and their order, may be quite different, or they may vanish.", "r²SCAN puts the filled 5f levels of protactinium and neptunium too high and the empty ones too low, so the real gap may be much wider than r²SCAN's.", "With spin–orbit coupling a gap in r²SCAN+rVV10 is usually too narrow, so it needn't be nearer the real one than the gap without.", "r²SCAN+rVV10 can choose the wrong magnetic order, or give one to a crystal that really has none."], "caution": "Some of these results are doubtful; see the notes after them.", "values": {"electron_mass_mₑ": 1.3, "electron_masses_by_direction_mₑ": {"along b": 0.94, "at 5° from [10−1]": 1.3, "along [101]": 1.9}, "electron_density_of_states_mass_mₑ": 1.7, "effective_density_of_conduction_states_at_300_K_per_cm3": 5.5e+19, "distance_to_the_next_conduction_band_of_its_spin_eV": 0.11, "hole_mass_mₑ": 13, "hole_masses_by_direction_mₑ": {"along b": 6.2, "at 6° from a": 19, "at 6° from the normal to the ab plane": "over 50"}, "hole_density_of_states_mass_mₑ": 12, "effective_density_of_valence_states_at_300_K_per_cm3": 1e+21, "distance_to_the_next_valence_band_of_its_spin_eV": 0.03}, "structure": {"cell": {"a": 7.365, "b": 12.64, "c": 8.03, "beta": 107.21}, "sites": [["K", "4g", 0, 0.167, 0], ["Pa", "4h", 0, 0.3387, 0.5], ["Np", "2c", 0, 0, 0.5], ["Se", "4i", 0.2632, 0, 0.2868], ["Se", "8j", 0.2351, 0.1708, 0.7058]], "relaxed_in": "r²SCAN+rVV10", "starting_structure": "a calculated one from the Alexandria database"}, "ground_state": {"method": "r²SCAN+rVV10", "program": "dft", "energy_above_hull_meV_per_atom": 53, "magnetic_order": "antiferromagnetic", "kind_of_order_is_decided_in_this_method": false}, "notes_on_the_results": {"notes": ["Spin–orbit coupling, which is left out, takes much of r²SCAN+rVV10's gap, so the real masses may be far from these, and even several times lighter.", "Holes: 6.23 mₑ along b, 18.7 at 6° from a and 99 at 6° from the normal to the ab plane, with a harmonic mean of 13.4. Their density-of-states mass, with all bands and valleys, is 11.7 mₑ. At the edge's own wavevector, the next band of its spin lies 0.22 eV lower. Among the states within 0.1 eV of the edge, that vertical distance falls to about 0.03 eV.", "HSE06 puts a band edge in another valley, so the masses may differ from these.", "The gap of these bands, 0.18 eV, is well under HSE06's, 0.33, so their edges may be other states than the real ones, or have other shapes.", "The magnetic cell is twice as large as the crystal's primitive cell. That folds the bands, so the next band can be the same one, brought from another wavevector.", "The remaining notes are on the crystal's structure and ground state.", "The magnetic order is undecided, since the lowest states are too close to rank with confidence."], "on_the_method": {"known_error": "We have no test on magnets or on bands as narrow as its holes', whose masses depend strongly on the functional, and whose real carriers often hop as small polarons."}}, "run_times": {"this_property": ["r²SCAN+rVV10 single point with band energies, 5 runs (22 atoms, 54 k-points, spin-polarised): from 11 min (bands at 192 k-points) to 23 min (bands at 320 k-points) on 16 vCPUs (Intel Xeon), summing to 80 min.", "BoltzTraP2, band interpolation and Boltzmann transport (22 atoms, 22 bands, 337 irreducible k-points): 6 s on 4 vCPUs (Intel Xeon).", "Together these used 21 vCPU-hours."]}}